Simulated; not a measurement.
{"formula": "Mg2Ag3Zn2", "space_group": "C2/m", "property": "plasma frequency and Fermi velocity", "method": {"name": "r²SCAN", "program": "The DFT code and BoltzTraP2 26.3.1", "known_error": "In our tests on 28 metals, its plasma frequencies missed the measured ones by 13% in the median and were mostly too high, most of all in the magnets Fe and FeSn, at 1.7 and 2.6 times the measured."}, "notes": ["BoltzTraP2 interpolated the bands from 4046 irreducible k-points. The sums over the Fermi surface are at 300 K, without spin–orbit coupling. The plasma frequency is Drude's, unscreened. All electrons are taken to have one mean free path λ, which isn't calculated. Correlations that make electrons heavier are left out."], "caution": "The crystal's structure or ground state is in some doubt; see the notes after the results.", "values": {"plasma_frequency_eV": 7.2, "rms_fermi_velocity_1e5_m_per_s": 11.7, "resistivity_times_mean_free_path_1e-16_ohm_m2": 11.7, "lowest_plasma_frequency_eV": 6.28, "highest_plasma_frequency_eV": 7.87, "resistivity_times_mean_free_path_along_best_axis_1e-16_ohm_m2": 10.1, "resistivity_times_mean_free_path_along_worst_axis_1e-16_ohm_m2": 14.7}, "structure": {"cell": {"a": 9.617, "b": 4.494, "c": 5.446, "beta": 86.86}, "sites": [["Mg", "4i", 0.4134, 0, 0.2766], ["Ag", "2a", 0, 0, 0], ["Ag", "4i", 0.2865, 0, 0.8196], ["Zn", "4i", 0.1271, 0, 0.4156]], "relaxed_in": "r²SCAN", "starting_structure": "a calculated one from the Alexandria database"}, "ground_state": {"method": "r²SCAN", "program": "dft", "energy_above_hull_meV_per_atom": 40, "magnetic_order": "none"}, "notes_on_the_results": {"notes": ["The plasma frequency is 7.87 eV along b, 7.34 along [101] and 6.28 at 30° from [10−1], with a root mean square of 7.20. On their own k-mesh, these sums have 0.24 states per eV and atom at the Fermi level.", "The resistivity times λ is 10.1 × 10⁻¹⁶ Ω m² along b, 11.1 at 5° from [101] and 14.7 at 26° from [10−1], with a harmonic mean of 11.7.", "The remaining notes are on the crystal's structure and ground state.", "The crystal's relaxation moved far from the starting structure."]}, "run_times": {"this_property": ["r²SCAN single point with band energies, 9 runs (7 atoms, 384 k-points): from 13 s (bands at 320 k-points) to 34 s (bands at 1,411 k-points) on 16 vCPUs (Intel Xeon), summing to 3.0 min.", "BoltzTraP2, band interpolation and Boltzmann transport, 3 runs (7 atoms, 4 bands): from 8 s (186 irreducible k-points) to 16 s (1,411 irreducible k-points) on 4 vCPUs (AMD EPYC), summing to 33 s.", "BoltzTraP2, band interpolation and Boltzmann transport (7 atoms, 4 bands, 4,046 irreducible k-points): 40 s on 32 vCPUs (AMD EPYC).", "Together these used 71 vCPU-minutes."]}}